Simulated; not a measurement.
{"material": "amorphous Al₈₅Sc₁₅ oxynitride with 50% N", "nominal_atomic_percent": {"Al": 38.64, "N": 27.27, "O": 27.27, "Sc": 6.82}, "how_its_cells_were_made": "The learned potential PET-MAD-S 1.6 cooled 6 melts of about 99 atoms (starting temperature 3500 to 3900 K) at 76 to 87 K/ps, with its pressure corrected to DFT's, to 45% of their starting temperature, and then to 300 K in a few ps. VASP, in r²SCAN+rVV10 without spin, then relaxed each glass's atoms and volume at 0 K. Springs kept the hot anions from pairing. So fast a quench leaves more disorder than a real glass has, and the composition may really crystallise or unmix.", "cell": "Number 6 of 6. One cell's values scatter about the glass's.", "atoms_in_the_cell": {"Al": 38, "N": 27, "O": 27, "Sc": 7}, "structure": {"method": "A learned potential's quench, last relaxed in r²SCAN+rVV10 by our DFT code.", "cubic_cell_side_angstrom": 10.404, "positions_angstrom": {"Al": [[10.33, 3.14, 3.04], [5.48, 6.51, 7.83], [10.22, 0.23, 3.47], [3.89, 6.47, 1.71], [2.64, 5.44, 4.62], [3.73, 2.2, 0.47], [5.67, 1.05, 3.6], [5.03, 6.56, 4.77], [0.23, 7.01, 5.92], [4.52, 9.39, 8.59], [7.52, 8.99, 7.9], [7.02, 2.56, 1.23], [1.42, 4.23, 7.02], [7.5, 7.05, 5.57], [6.5, 4.18, 6.58], [5.37, 9.5, 5.68], [2.73, 7.05, 7.06], [3.91, 2.7, 5.65], [9.66, 7.61, 0.21], [8.85, 3.05, 7.96], [9.47, 4.96, 0.76], [7.78, 2.22, 4.32], [2.02, 4.47, 1.56], [6.49, 1.22, 6.91], [3.26, 4.58, 9.22], [1.36, 6.39, 9.63], [2.39, 1.54, 8.17], [0.41, 6.14, 3.19], [9.01, 0.86, 9.73], [0.7, 2.41, 10.35], [8.54, 7.68, 2.57], [8.34, 9.9, 5.02], [2.5, 1.52, 3.21], [8.53, 6.02, 8.2], [6.5, 7.74, 10.38], [9.35, 4.57, 5.55], [7.61, 10.04, 1.64], [4.62, 9.56, 1.39]], "N": [[9.04, 6.24, 6.41], [2.2, 5.7, 2.89], [7.8, 4.31, 1.13], [0.99, 8.18, 10.1], [1.54, 10.3, 2.97], [5.28, 3.13, 0.6], [7.04, 7.27, 8.63], [3.33, 6.98, 5.3], [2.8, 5.58, 0.32], [6.07, 5.93, 6.19], [2.49, 2.78, 9.59], [9.23, 1.74, 3.38], [9.8, 6.62, 1.77], [2.14, 5.56, 8.1], [10.16, 3.46, 6.79], [7.71, 1.02, 0.57], [6.51, 2.63, 3.03], [7.69, 3.75, 5.28], [9.74, 4.72, 3.75], [0.4, 0.57, 0.0], [9.77, 5.99, 9.57], [2.46, 2.68, 6.71], [7.94, 8.35, 0.93], [0.39, 3.69, 1.28], [5.89, 9.93, 7.46], [4.1, 1.77, 4.05], [6.82, 0.61, 5.08]], "O": [[4.9, 5.0, 8.59], [10.0, 0.01, 5.26], [5.03, 5.77, 3.11], [8.09, 8.67, 6.23], [3.57, 0.51, 1.04], [5.94, 10.11, 2.43], [3.93, 4.28, 4.88], [3.11, 10.38, 8.63], [4.14, 7.73, 7.97], [1.18, 5.4, 5.65], [7.93, 1.58, 7.77], [1.2, 8.01, 7.04], [5.47, 6.48, 0.63], [9.58, 2.63, 9.46], [5.45, 2.66, 6.68], [5.26, 9.06, 10.22], [3.63, 8.27, 2.11], [3.75, 9.72, 5.15], [8.67, 9.43, 3.22], [8.93, 9.64, 8.76], [7.79, 6.74, 3.82], [0.49, 7.59, 4.28], [5.99, 8.09, 4.89], [7.6, 4.39, 8.14], [2.92, 2.91, 1.96], [0.83, 0.85, 7.66], [1.31, 2.53, 4.04]], "Sc": [[6.2, 4.73, 10.22], [2.55, 8.63, 4.08], [1.71, 9.8, 0.9], [0.59, 1.77, 5.91], [0.61, 9.48, 8.47], [4.67, 3.63, 2.96], [7.69, 4.78, 3.2]]}}, "density": {"method": "The volume that VASP's r²SCAN+rVV10 gave after the learned potential's quench.", "known_error": "It was 4% from the measured density (root mean square) in 45 oxide glasses and dense films.", "g_per_cm3": 3.17}, "thermal_conductivity": {"method": "Calculated by the harmonic theory of Allen and Feldman, in r²SCAN+rVV10 without spin, by our plane-wave PAW DFT code. That relaxed the cell's atoms again at its volume, to 0.003 eV/Å, and found its force constants by perturbation theory, at 500 eV and Γ. They were interpolated to 4×4×4 wavevectors, with the long-ranged forces of the Born charges. A mode's diffusivity sums its couplings to the others by the heat flux, and we gave that sum's delta function a Gaussian's standard deviation of 1.5 meV, which is four spacings of the lower half of the modes. The modes have Bose–Einstein statistics, and the structure is frozen at every temperature. Anharmonicity, the long free paths of sound waves, any electrons' heat and a film's interfaces are left out.", "known_error": "It usually reads low, and it failed its check on films. For about 55 bulk oxide glasses at room temperature, it gave a median 0.8 of the measured value, and 0.65 to 1.1 for eight in ten. About a quarter of those were measured as diffusivities, which we multiplied by our own heat capacities. For 19 oxide and nitride films the median was 0.8 too, but that range was 0.5 to 1.6, and it predicted the changes between one laboratory's films no better than assuming none. In–Zn and In–Ga–Zn oxides read 0.45 to 0.75, and no oxide of Hf or Zr could be checked. Other temperatures are nearly unchecked, and the cold values can be much lower still, as Si₃N₄'s was at 100 K.", "at_300_k_w_per_m_k": 1.45, "along_x_y_and_z_at_300_k_w_per_m_k": [1.48, 1.49, 1.39], "by_temperature_w_per_m_k": {"100 K": 0.554, "150 K": 0.888, "200 K": 1.14, "250 K": 1.32, "300 K": 1.45, "400 K": 1.62, "500 K": 1.72, "600 K": 1.78}}, "dielectric_response": {"method": "Perturbation theory in r²SCAN+rVV10 by our DFT code, on a shifted 2×2×2 mesh, with the ions' part from the harmonic modes at Γ. One soft mode can dominate that part in a cell.", "known_error": "These weren't themselves checked against measurements. In 356 oxide cells both constants were a median 2% above those of a method in VASP, whose static constant erred by about 25% against measured oxides. That one was 1.6 to 1.8 times too high for five of nine films with much La or Zr, and only 0.4 to 0.6 of the four highest measured constants, those of Nb₂O₅, SrTa₂O₆, LaLuO₃ and a bismuth borate.", "electronic_dielectric_constant": 3.88, "static_dielectric_constant": 11.7, "mean_born_charges_e": {"Al": 2.65, "N": -2.45, "O": -2.15, "Sc": 3.37}}, "run_times": ["r²SCAN+rVV10 relaxation, perturbation theory with a field and Allen–Feldman sums in our DFT code (99 atoms): 317 s on 16 vCPUs (AMD EPYC)."]}